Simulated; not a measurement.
{"property": "migration barrier of a dopant or an impurity", "host": "ZrSiO4", "host_structure": "zircon-type", "guest": "S", "defect": "interstitial S", "charge": 2, "unpaired_electrons": 0, "choice_of_charge": "A rough first look in r²SCAN tried the charges +2, 0 and −2. This one was taken as the lowest of those over part of the gap. It needn't be the stable one at a given Fermi level.", "definition": "The highest point of the lowest path that was found on which the guest can travel without end in at least one direction, counted from the defect's lowest form (a form is a relaxed local minimum), at a fixed charge and spin. As for diffusion in equilibrium, the path needn't pass through that form, though a guest that starts there has to get out of it first. The guest may take a host atom's site while that atom stays beside it (within 3.3 Å for the lowest form, unless the path has a lower one, and about 4.7 Å on the way, or 0.3 Å more in the larger cell). It leaves out the energy to form the defect, and any trapping at others.", "method": "Plane-wave PAW DFT in our DFT code, on the host's r²SCAN lattice, with the supercell fixed and all atoms free. Forms were relaxed from many starts and joined by climbing-image elastic bands, in r²SCAN at 420 eV, in 96 sites with one mean-value k-point. The search then went on from its low forms and hops in 324 sites with the Γ point. In all it took 124 relaxations and 114 bands in r²SCAN. r²SCAN's barrier is from single points on the deciding structures, at 520 eV with one mean-value k-point. HSE06's adds to each of those the change from r²SCAN to HSE06 in the 96-site cell, where both relaxed the forms and the bands. HSE06 had no search of its own. The barrier has no spin polarisation. Single points at 420 eV, with the searches' k-points, then tested the lowest form and the highest saddle against r²SCAN's triplet and, if that lay under 2.5 eV above, against a start with opposite spins. Warnings about magnetism can come from those. A charged cell has a uniform background, and no correction, which would nearly cancel in a barrier. There is no zero-point, thermal, spin–orbit or added dispersion term.", "known_errors": "Against measured barriers of interstitials, r²SCAN missed 13 in covalent semiconductors, mostly silicon, by 0.11 eV on average (at worst 0.75 too low); 5 of H, Li and He in TiO₂, SnO₂ and In₂O₃ by 0.42 eV on average (at worst 1.15 too low); and 10 loosely measured ones, most in nitrides, by 0.43 eV on average (at worst 1.15 too low). HSE06 did about as well. None was of a halogen or in HfO₂, ZrO₂ or Al₂O₃, and a measured barrier can include trapping or be along a harder direction. The search can miss a lower form or path. A second one, with other random starts and twice the effort, moved 3 of 97 barriers by over 0.1 eV. VASP, on the same structures, came within 0.02 eV of 18 r²SCAN barriers of closed-shell defects in hosts with a gap, on average, and 0.11 at worst.", "migration_barrier_eV": {"r2SCAN": 1.51, "HSE06": 1.63}, "r2SCAN_barrier_is_for_travel": "along [0 0 1]", "directions": {"about": "These are r²SCAN's as relaxed, and those by extent count from form A. Directions and planes are in the conventional cell, and stand for their equivalents, which together may span more dimensions than one path does. All but the lowest had a lighter search, and so are upper bounds.", "r2SCAN_barriers_by_extent_of_travel_eV": {"along [0 0 1]": 1.51, "in all three dimensions": 2.01}}, "path": {"about": "Structures and energies here are r²SCAN's as relaxed, before the final single points, and energies count from form A. A letter stands for all of a form's copies by symmetry, and a hop may be taken either way. Up to five of the lowest forms are listed, with those on the path. Other atoms than those named may lie well off their sites.", "forms": {"A": {"r2SCAN_energy_eV": 0.0, "is": "S 0.8 Å from a site of Si, with a displaced Si atom 2.3 Å from it. Nearest to the guest are 2 O at 1.55 to 1.61 Å."}, "B": {"r2SCAN_energy_eV": 0.67, "is": "S between the sites, with a displaced Si atom 2.8 Å from it. Nearest to the guest are 2 O at 1.61 Å."}, "C": {"r2SCAN_energy_eV": 0.8, "is": "S between the sites. Nearest to the guest are 2 O at 1.60 to 1.71 Å."}, "D": {"r2SCAN_energy_eV": 0.92, "is": "S between the sites. Nearest to the guest are 2 O at 1.66 to 1.73 Å."}, "E": {"r2SCAN_energy_eV": 0.98, "is": "S between the sites. Nearest to the guest are 2 O at 1.58 to 1.73 Å."}}, "hops": [{"hop": 1, "between": ["C", "D"], "largest_moves": "S by 1.4 Å", "r2SCAN_energies_along_it_eV": [0.8, 1.04, 1.51, 1.13, 0.92], "is_the_highest": true}, {"hop": 2, "between": ["C", "D"], "largest_moves": "S by 0.6 Å", "r2SCAN_energies_along_it_eV": [0.8, 0.87, 1.03, 0.95, 0.92]}], "a_sequence_of_hops_that_repeats": [1, 2], "at_the_highest_saddle": "Nearest to the guest are 2 O at 1.67 to 1.69 Å.", "r2SCAN_top_of_the_lowest_path_found_that_passes_through_A_as_relaxed_eV": 1.74}, "r2SCAN_as_relaxed_by_sites_in_the_supercell_eV": {"96": 1.52, "324": 1.51, "96, for the larger cell's form and saddle": 1.52}, "structures": {"about": "The cells are the host's r²SCAN ones. The atoms are those within 4.5 Å of the guest, in Å from it, as r²SCAN relaxed them. The saddle needn't lie beside the lowest form.", "space_group": "I4_1/amd (141)", "conventional_cell_ang": [[6.624, 0.0, 0.0], [0.0, 6.624, 0.0], [0.0, 0.0, 5.988]], "supercell_ang": [[-9.935, 9.935, 8.982], [9.935, -9.935, 8.982], [9.935, 9.935, -8.982]], "lowest_form": ["S 0.00 0.00 0.00", "O 0.43 0.51 1.40", "O -0.72 1.16 -0.86", "Si -2.01 -1.06 0.14", "O -1.40 -1.32 -1.37", "O -2.23 -0.04 1.38", "O 1.27 0.05 -2.46", "Si 2.48 0.09 -1.35", "O 2.50 1.32 -0.27", "O 2.60 -1.12 -0.26", "Zr -0.84 0.07 -2.96", "Zr 2.59 0.14 1.70", "O 0.37 -3.14 0.47", "Zr -0.87 0.18 3.23", "O -0.65 -1.89 2.73", "O -2.03 -2.69 0.66", "O 0.38 3.39 0.59", "Si -0.71 -3.10 1.66", "O -0.92 2.24 2.77", "Zr -0.76 -3.31 -1.57", "Zr -0.82 3.42 -1.32", "O 2.45 -1.96 2.07", "O 1.27 0.14 3.59", "O -3.70 -1.06 -0.36", "O -2.94 0.37 -2.49", "O 1.30 -3.19 -1.82", "Si -0.84 3.42 1.66", "O 2.55 2.22 2.08", "O -0.82 2.18 -3.23", "O -2.05 3.39 0.57", "O 1.26 3.41 -1.76", "O -0.69 -2.05 -3.43", "Zr 2.53 -3.20 0.14", "Zr 2.50 3.43 0.16", "Si -4.11 0.23 -1.39", "O -4.20 1.33 -0.22", "O 3.70 0.12 -2.43"], "highest_saddle": ["S 0.00 0.00 0.00", "O 0.61 -1.42 -0.63", "O -1.58 -0.26 0.54", "O 0.61 2.30 -0.39", "O 2.23 -0.17 1.17", "Si 2.15 -1.45 0.20", "O -1.76 0.79 -1.88", "Zr -1.71 -1.40 -1.56", "Zr -1.62 2.21 0.01", "O -0.31 1.95 1.90", "Si -1.54 -1.57 1.65", "O -0.25 -1.43 2.59", "O 1.72 0.73 -2.39", "O -1.59 -2.62 0.45", "Si 1.82 2.06 -1.45", "Zr 1.85 2.03 1.56", "O 1.99 -2.63 1.23", "O -0.31 -1.30 -3.28", "O 3.05 -1.44 -1.10", "O 3.03 2.00 -0.36", "Zr 1.87 -1.32 -3.01", "Zr 1.88 -1.36 3.12", "O -2.73 1.99 1.94", "Si -1.58 1.99 -2.95", "Si -1.51 1.96 3.02", "O 1.77 0.76 3.45", "O -3.66 -1.35 -1.04", "O -1.56 3.24 -1.89", "O -2.75 -1.41 2.67", "O -3.65 2.02 -0.36", "O -1.52 -3.43 -1.90", "O -1.51 0.73 4.08", "O -0.31 1.97 -3.97", "O -1.54 4.15 0.47"]}, "warnings_in_any_run_including_those_set_aside": {"cutoff_below_recommended": "The cutoff of 420 eV is below the recommended 500 eV.", "changed_orbitals": "An atom's p, d or f electrons moved to other orbitals or atoms between two SCF runs.", "neb_end_point": "The last end point is at least 0.242 eV higher than another geometry on the same side of the energy maximum, so the barrier from this end point is underestimated.", "lost_moment": "An atom or the cell lost its initial magnetic moment."}, "run_times": ["a first look at one charge, with several r²SCAN relaxations side by side, in our DFT code (97 atoms): 300 s on 16 vCPUs (AMD EPYC).", "a stretch of the search, which is many r²SCAN relaxations and elastic bands, in our DFT code, 3 runs (97 to 325 atoms): 2,015 to 6,062 s each on 16 vCPUs (AMD EPYC).", "r²SCAN single point, in our DFT code, 2 runs (97 atoms): 17 to 20 s each on 16 vCPUs (AMD EPYC).", "r²SCAN single point, at the higher cutoff and on the finer mesh, in our DFT code, 4 runs (325 atoms): 96 to 112 s each on 16 vCPUs (AMD EPYC).", "relaxations in r²SCAN and then in HSE06, in our DFT code (97 atoms): 83 s on 16 vCPUs (AMD EPYC).", "elastic bands in r²SCAN and then in HSE06, with their ends' relaxations, in our DFT code, 3 runs (97 atoms): 330 to 403 s each on 16 vCPUs (AMD EPYC).", "HSE06 single point, in our DFT code (97 atoms): 35 s on 16 vCPUs (AMD EPYC).", "r²SCAN single points that test a closed shell against spin-polarised states, in our DFT code (325 atoms): 301 s on 16 vCPUs (AMD EPYC).", "r²SCAN and HSE06 single points that test a closed shell against spin-polarised states, in our DFT code, 2 runs (97 atoms): 187 to 193 s each on 16 vCPUs (AMD EPYC)."]}